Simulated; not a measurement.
{"series": "Fluorite oxides with 2 Y on cation sites and 1 anion vacancy, in a cell of 32 formula units, as a (111) film at +2% strain", "what_changes": "the host", "about": "These values are gathered from the members' own records, and the series may have further members that aren't given here. A pair of members is compared in the methods that have both. The methods disagree on it if two put it in opposite orders, each by more than any stated margin, and it's otherwise too close to tell if one is within that margin. Signs are counted likewise. A percentage is null where the mean size is within the margin. Agreement between methods doesn't show that they're right.", "quantities": [{"quantity": "the monoclinic (P2₁/c) phase's energy over that of the polar phase in the film's named orientation, in meV per formula unit"}, {"quantity": "the tetragonal (P4₂/nmc) phase's energy over that of the polar phase in the film's named orientation, in meV per formula unit"}, {"quantity": "the best-oriented polar phase's energy over that of the polar phase in the film's named orientation, in meV per formula unit"}, {"quantity": "the polar phase's gap, in eV", "methods_and_checks": ["DFT, from structures that the learned potential PET-MAD proposed. Each semilocal functional has its own relaxations, and any other method is a single point on those of r²SCAN+rVV10. A film is a bulk cell, strained from its own composition's stress-free polar phase. The gap counts a defect's level. The nearest checks against measurements follow. The HSE06 gap, against a film of Hf0.5Zr0.5O2: 6% too high on 1 value (mark 10%). This met our marks."], "members": [{"member": "Hf0.5Zr0.5O2", "r²SCAN+rVV10": 3.84, "r²SCAN": 3.91, "PBEsol": 3.45, "LDA": 3.41, "HSE06": 4.95}, {"member": "HfO2", "r²SCAN+rVV10": 3.91, "r²SCAN": 4.0, "PBEsol": 3.51, "LDA": 3.47, "HSE06": 5.03}, {"member": "ZrO2", "r²SCAN+rVV10": 3.81, "r²SCAN": 3.87, "PBEsol": 3.42, "LDA": 3.39, "HSE06": 4.91}], "agreement": {"margin": 0.03, "all methods": {"on_each_member's_sign": {"agree": 3, "disagree": 0}, "on_each_pair's_order": {"agree": 2, "disagree": 0, "too_close_to_tell": 1}}, "r²SCAN against r²SCAN+rVV10": {"on_each_member's_sign": {"agree": 3, "disagree": 0}, "on_each_pair's_order": {"agree": 2, "disagree": 0, "too_close_to_tell": 1}, "mean_difference": 0.0733, "mean_absolute_difference_as_percent_of_the_mean_size": 1.9, "mean_absolute_difference_in_changes_between_members_as_percent_of_their_mean_size": 30.0}, "PBEsol against r²SCAN+rVV10": {"on_each_member's_sign": {"agree": 3, "disagree": 0}, "on_each_pair's_order": {"agree": 2, "disagree": 0, "too_close_to_tell": 1}, "mean_difference": -0.393, "mean_absolute_difference_as_percent_of_the_mean_size": 10.2, "mean_absolute_difference_in_changes_between_members_as_percent_of_their_mean_size": 10.0}, "LDA against r²SCAN+rVV10": {"on_each_member's_sign": {"agree": 3, "disagree": 0}, "on_each_pair's_order": {"agree": 2, "disagree": 0, "too_close_to_tell": 1}, "mean_difference": -0.43, "mean_absolute_difference_as_percent_of_the_mean_size": 11.2, "mean_absolute_difference_in_changes_between_members_as_percent_of_their_mean_size": 20.0}, "HSE06 against r²SCAN+rVV10": {"on_each_member's_sign": {"agree": 3, "disagree": 0}, "on_each_pair's_order": {"agree": 2, "disagree": 0, "too_close_to_tell": 1}, "mean_difference": 1.11, "mean_absolute_difference_as_percent_of_the_mean_size": 28.8, "mean_absolute_difference_in_changes_between_members_as_percent_of_their_mean_size": 20.0}}}, {"quantity": "the barrier to uniform reversal by the tetragonal structure, in meV per formula unit"}, {"quantity": "the barrier to uniform reversal across the cation planes, in meV per formula unit"}, {"quantity": "the barrier on the lowest free path found, in meV per formula unit"}, {"quantity": "the polarisation that reverses by the tetragonal structure, in μC/cm²", "methods_and_checks": ["DFT, from structures that the learned potential PET-MAD proposed. Each semilocal functional has its own relaxations, and any other method is a single point on those of r²SCAN+rVV10. A film is a bulk cell, strained from its own composition's stress-free polar phase. The nearest checks against measurements follow, for r²SCAN+rVV10. The polarisation by the tetragonal route, against spontaneous ones inferred from Y-doped HfO2 films: 12% off on 3 values (mark 20%). This met our marks. That polarisation, against √3 times the remanent one of (111) HfO2 films with Ce, Y or Zr: 2.1 times as large on 5 values (mark 20%); the changes are 46% off; 2 of 2 go the right way. This missed our marks. A remanent value counts only the part of a film that is polar and switches."], "members": [{"member": "Hf0.5Zr0.5O2", "r²SCAN+rVV10": 43.3, "r²SCAN": 41.0, "PBEsol": 44.0, "LDA": 46.3}, {"member": "HfO2", "r²SCAN+rVV10": 43.8, "r²SCAN": 41.6, "PBEsol": 44.4, "LDA": 46.9}, {"member": "ZrO2", "r²SCAN+rVV10": 41.9, "r²SCAN": 39.5, "PBEsol": 42.9, "LDA": 44.9}], "agreement": {"margin": 0.3, "all methods": {"on_each_member's_sign": {"agree": 3, "disagree": 0}, "on_each_pair's_order": {"agree": 3, "disagree": 0}}, "r²SCAN against r²SCAN+rVV10": {"on_each_member's_sign": {"agree": 3, "disagree": 0}, "on_each_pair's_order": {"agree": 3, "disagree": 0}, "mean_difference": -2.3, "mean_absolute_difference_as_percent_of_the_mean_size": 5.3, "mean_absolute_difference_in_changes_between_members_as_percent_of_their_mean_size": 10.5}, "PBEsol against r²SCAN+rVV10": {"on_each_member's_sign": {"agree": 3, "disagree": 0}, "on_each_pair's_order": {"agree": 3, "disagree": 0}, "mean_difference": 0.767, "mean_absolute_difference_as_percent_of_the_mean_size": 1.8, "mean_absolute_difference_in_changes_between_members_as_percent_of_their_mean_size": 21.1}, "LDA against r²SCAN+rVV10": {"on_each_member's_sign": {"agree": 3, "disagree": 0}, "on_each_pair's_order": {"agree": 3, "disagree": 0}, "mean_difference": 3.03, "mean_absolute_difference_as_percent_of_the_mean_size": 7.1, "mean_absolute_difference_in_changes_between_members_as_percent_of_their_mean_size": 5.3}}}, {"quantity": "the polarisation that reverses across the cation planes, in μC/cm²", "methods_and_checks": ["DFT, from structures that the learned potential PET-MAD proposed. Each semilocal functional has its own relaxations, and any other method is a single point on those of r²SCAN+rVV10. A film is a bulk cell, strained from its own composition's stress-free polar phase. The nearest checks against measurements follow, for r²SCAN+rVV10. The polarisation by the tetragonal route, against spontaneous ones inferred from Y-doped HfO2 films: 12% off on 3 values (mark 20%). This met our marks. That polarisation, against √3 times the remanent one of (111) HfO2 films with Ce, Y or Zr: 2.1 times as large on 5 values (mark 20%); the changes are 46% off; 2 of 2 go the right way. This missed our marks. A remanent value counts only the part of a film that is polar and switches."], "members": [{"member": "Hf0.5Zr0.5O2", "r²SCAN+rVV10": 70.0, "r²SCAN": 71.5, "PBEsol": 69.7, "LDA": 69.5}, {"member": "HfO2", "r²SCAN+rVV10": 70.5, "r²SCAN": 72.1, "PBEsol": 70.2, "LDA": 69.9}, {"member": "ZrO2", "r²SCAN+rVV10": 70.7, "r²SCAN": 72.4, "PBEsol": 70.4, "LDA": 70.5}], "agreement": {"margin": 0.3, "all methods": {"on_each_member's_sign": {"agree": 3, "disagree": 0}, "on_each_pair's_order": {"agree": 2, "disagree": 0, "too_close_to_tell": 1}}, "r²SCAN against r²SCAN+rVV10": {"on_each_member's_sign": {"agree": 3, "disagree": 0}, "on_each_pair's_order": {"agree": 2, "disagree": 0, "too_close_to_tell": 1}, "mean_difference": 1.6, "mean_absolute_difference_as_percent_of_the_mean_size": 2.3, "mean_absolute_difference_in_changes_between_members_as_percent_of_their_mean_size": 28.6}, "PBEsol against r²SCAN+rVV10": {"on_each_member's_sign": {"agree": 3, "disagree": 0}, "on_each_pair's_order": {"agree": 2, "disagree": 0, "too_close_to_tell": 1}, "mean_difference": -0.3, "mean_absolute_difference_as_percent_of_the_mean_size": 0.4, "mean_absolute_difference_in_changes_between_members_as_percent_of_their_mean_size": 0.0}, "LDA against r²SCAN+rVV10": {"on_each_member's_sign": {"agree": 3, "disagree": 0}, "on_each_pair's_order": {"agree": 2, "disagree": 0, "too_close_to_tell": 1}, "mean_difference": -0.433, "mean_absolute_difference_as_percent_of_the_mean_size": 0.6, "mean_absolute_difference_in_changes_between_members_as_percent_of_their_mean_size": 57.1}}}]}